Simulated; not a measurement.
{"title": "On NiCl₂(10-14), one Ni atom takes 2 CNCH₃", "sort": "ligand addition", "process": "A model of a step in thermal atomic layer etching. Materials and reagents are varied systematically, so this pair needn't be a known or workable etch.", "surface": "NiCl₂(10-14). The reacting atom is one of the top Ni atoms, chosen for its low coordination. It starts with 5 Cl as neighbours, of which no Cl is terminal.", "notation": "Each energy is that of its equation's right side less the left, so it's negative where energy is released. What isn't in square brackets is a gas.", "series": [{"series": "On chlorides, heavier halides and chlorinated surfaces, a metal atom takes 2 CNCH₃", "what_changes": "the surface", "here": "NiCl₂(10-14)"}, {"series": "On the (10-14) face of a dichloride of the CdCl₂ type, a metal atom takes 2 CNCH₃", "what_changes": "the compound", "here": "NiCl₂"}, {"series": "On NiCl₂(10-14), one Ni atom takes 2 of a neutral base", "what_changes": "the ligand", "here": "CNCH₃"}, {"series": "On NiCl₂(10-14), one Ni atom takes one CNCH₃ after another", "what_changes": "their number", "here": 2}], "method": {"slab": "The slab was cut from the crystal, at r²SCAN+rVV10's lattice, as a stoichiometric and nonpolar one whose ending the learned potential PET-MAD chose. Both its sides were relaxed in r²SCAN+rVV10 before its lowest atoms were held. Its ions start in high spin, all parallel. The searches for lower electronic states keep that order, and no Hubbard U is used. For this record DFT relaxed all but the 18 held atoms of the slab's 72 (Ni₂₄Cl₄₈), in a periodic cell of 12.48 by 12.48 Å at 112° (1.44 nm²) that is 27.5 Å high.", "dft": "Plane-wave PAW DFT in our DFT code, with a cutoff of 570 eV (around which the plane waves fade out), the Γ point alone, Gaussian smearing of 0.02 eV and a dipole correction. Each gas is one molecule in a box, at the same cutoff. Structures were converged on r²SCAN+rVV10's own forces, to 0.03 eV/Å unless a doubt says otherwise, by our optimiser, in which a learned potential only chooses the next point. Each energy is then a single point with a search for lower electronic states, magnetic ones included. The values in HSE06-D3(BJ), rev-vdW-DF2, RPBE and ωB97M-V are such single points on r²SCAN+rVV10's structures, and not those methods' own minima or saddles. RPBE has no dispersion term, so can put a state that dispersion binds, as it does a large adsorbed molecule, far too high.", "search": "Each changed surface was searched with the potential PET-MAD-S 1.6, learned from r²SCAN without spin, with D3(BJ) added, in 288 to 576 relaxations from random starts, short hot dynamics, ligands placed anew and hops of anions. That potential was shown Mg in place of Ni, and Zn for the reacting atom, and in a second search Ni itself there, for low spin. The lowest forms were then annealed and ranked again by a second learned potential, for further starts. Only forms in which every ligand is whole and bonded to the reacting atom, and no other metal atom has moved by over 1.6 Å, were counted. Those counts include a deeper search, from new starts and with more moves of anions, for the surface with 2 CNCH₃ on its Ni atom and the surface without its Ni atom and 2 Cl. The vacancy was also searched without the limit on moves, which gained 0.1 eV at most. Molecules' shapes and spins were searched with the learned potential OrbMol-v2. DFT relaxed the lowest one or few of each, and its own lowest is given. A lower form may exist.", "crystal": "The bulk crystal is NiCl₂ in the space group R-3m, relaxed in r²SCAN+rVV10, with a 7×7×7 mesh of k-points. It starts as a ferromagnet, and its largest moment in μB ends at 1.7 in HSE06-D3(BJ), 1.5 in RPBE, 1.4 in rev-vdW-DF2, 1.6 in r²SCAN+rVV10 and 1.7 in ωB97M-V."}, "known_errors": ["This sort of step hasn't been checked against measurements on surfaces.", "A search with twice the effort and another seed led DFT to a form of one of the changed surfaces over 0.1 eV lower in 11 of 46 repeated cases (by up to 1.33 eV). Those repeats were made without any deeper search. On halides, slabs with 1.5 to 2.1 times the atoms changed 12 cases' energies by 0.076 eV on average (2.1% of their mean size), and by at most 0.22. VASP, on the same structures and where it found the same total moments, changed 26 cases' energies by 0.035 eV on average (1.3% of their mean size), and by at most 0.18. A finer k-mesh changed 24 cases' energies by 0.007 eV on average (0.2% of their mean size), and by at most 0.08.", "With two or more ligands on the atom, one search alone can miss a far lower form. ", "Molecules and crystals passed our check of the changes between like cases, against measured or tabulated enthalpies, which include the vibrations that these energies lack. r²SCAN+rVV10's mean errors, with their shares of the enthalpies' mean size, were 0.17 eV (5%) for 19 sublimations of halides, 0.10 eV (9%) for 13 gaseous dimers and adducts, 0.31 eV (33%) for 9 gas reactions that each exchange two to four F for Cl (half of it from InF₃ alone) and 0.33 eV (35%) for 4 reactions that form gaseous acetylacetonates. In the first two groups its values mostly lie above the enthalpies. On r²SCAN+rVV10's structures the four shares were 4, 8, 50 and 52% in HSE06-D3(BJ); 11, 10, 39 and 46% in rev-vdW-DF2; 43, 42, 41 and 53% in RPBE; 4, 5, 35 and 24% in ωB97M-V.", "Energies are electronic ones, extrapolated to no smearing, with no zero-point, thermal or entropy terms and no spin–orbit coupling. They hold for this slab and coverage, and the slab's size wasn't varied for this case.", "These are differences between minima. No barrier was calculated, nor any decomposition of the ligands, and each gas is the one written molecule, though some would condense or form larger ones."], "values": [{"quantity": "energy to take up the last ligand", "definition": "[the surface with 1 CNCH₃ on its Ni atom] + CNCH₃ → [the surface with 2 CNCH₃ on its Ni atom]", "eV": {"r²SCAN+rVV10": -0.76, "HSE06-D3(BJ)": -0.65, "rev-vdW-DF2": -0.72, "RPBE": 0.01, "ωB97M-V": -0.61}, "agreement": "The 4 methods with dispersion agree on the sign, and span 0.15 eV, or 20% of r²SCAN+rVV10's value."}, {"quantity": "energy for the atom to leave with its ligands", "definition": "[the surface with 2 CNCH₃ on its Ni atom] → [the surface without its Ni atom and 2 Cl] + NiCl₂(CNCH₃)₂", "eV": {"r²SCAN+rVV10": 2.54, "HSE06-D3(BJ)": 2.61, "rev-vdW-DF2": 1.56, "RPBE": -0.25, "ωB97M-V": 2.94}, "agreement": "The 4 methods with dispersion agree on the sign, and span 1.38 eV, or 54% of r²SCAN+rVV10's value. RPBE, without dispersion, has the opposite sign to r²SCAN+rVV10."}, {"quantity": "energy for the atom to leave as its plain halide", "definition": "[the starting surface] → [the surface without its Ni atom and 2 Cl] + NiCl₂", "eV": {"r²SCAN+rVV10": 3.42, "HSE06-D3(BJ)": 3.31, "rev-vdW-DF2": 2.75, "RPBE": 1.39, "ωB97M-V": 3.47}, "agreement": "The 4 methods with dispersion agree on the sign, and span 0.72 eV, or 21% of r²SCAN+rVV10's value. RPBE, without dispersion, has the same sign as r²SCAN+rVV10."}, {"quantity": "energy of the whole removal from this site", "definition": "[the starting surface] + 2 CNCH₃ → [the surface without its Ni atom and 2 Cl] + NiCl₂(CNCH₃)₂", "eV": {"r²SCAN+rVV10": 0.59, "HSE06-D3(BJ)": 0.92, "rev-vdW-DF2": -0.34, "RPBE": -0.99, "ωB97M-V": 1.33}, "agreement": "The 4 methods with dispersion disagree on the sign, and span 1.67 eV, at least twice the size of r²SCAN+rVV10's value. RPBE, without dispersion, has the opposite sign to r²SCAN+rVV10."}, {"quantity": "energy of the whole removal from the bulk crystal", "definition": "[one Ni atom's share of the bulk crystal] + 2 CNCH₃ → NiCl₂(CNCH₃)₂", "eV": {"r²SCAN+rVV10": -0.22, "HSE06-D3(BJ)": 0.17, "rev-vdW-DF2": -1.05, "RPBE": -1.49, "ωB97M-V": 0.49}, "agreement": "The 4 methods with dispersion disagree on the sign, and span 1.54 eV, at least twice the size of r²SCAN+rVV10's value. RPBE, without dispersion, has the same sign as r²SCAN+rVV10."}], "notes": ["With 2 CNCH₃, 1 of the surface's own Cl has gone to a new site, and that state's energy includes this, on which the methods can differ much.", "For NiCl₂(CNCH₃)₂, a form whose total moment is 2 μB larger lies only 0.28 eV higher in r²SCAN+rVV10. The other methods didn't calculate it."], "states": {"about": "All of these are r²SCAN+rVV10's, unless a key names another method. An atom's number is its place in the cell, and a bonded neighbour is any atom within about 1.3 times the sum of the covalent radii. Atoms' moments are Hirshfeld's. A slab's gap and edges are those of the whole thin slab at its k-points, surface states and underside included, so they aren't the material's own. Where a molecule has no bound empty level, its LUMO is a state of its box. The dipole is the whole cell's, and is positive where its positive end is on top. Numbers differ from state to state. Positions are those of the reacting atom, its ligands and their bonded neighbours, or of the atoms around a vacancy, with the vacuum along +z.", "each": [{"state": "the starting surface", "formula": "Ni₂₄Cl₄₈", "bonded_neighbours_Å": {"Ni23": "Cl61 2.30, Cl66 2.30, Cl48 2.32, Cl58 2.41, Cl57 2.41"}, "bonds_that_tie_it_to_the_surface_Å": {"Ni23": [2.3, 2.3, 2.32, 2.41, 2.41]}, "bader_charges_e": {"Ni23": 1.11}, "moments_muB": {"cell": 48.0, "Ni23": 1.62, "sizes on the other Ni": "1.59 to 1.62"}, "gap_eV": {"r²SCAN+rVV10": 1.77, "HSE06-D3(BJ)": 3.66}, "band_edges_from_the_vacuum_eV": {"r²SCAN+rVV10": {"highest_filled": -6.74, "lowest_empty": -4.97}, "HSE06-D3(BJ)": {"highest_filled": -7.54, "lowest_empty": -3.88}}, "dipole_e_Å": 0.0, "positions_Å": "Ni23 9.66 1.98 13.49; Cl48 9.74 2.10 11.17; Cl57 9.17 4.34 13.56; Cl58 12.03 2.41 13.56; Cl61 10.26 -0.20 13.86; Cl66 7.41 1.73 13.87"}, {"state": "the surface with 1 CNCH₃ on its Ni atom", "formula": "Ni₂₄C₂H₃NCl₄₈", "other_starts_relaxed_by_dft_lie_higher_by_eV": [0.0, 0.0, 0.0, 0.02, 0.02], "bonded_neighbours_Å": {"Ni23": "C73 1.94, Cl61 2.37, Cl66 2.37, Cl58 2.46, Cl57 2.46, Cl48 2.47"}, "bonds_that_tie_it_to_the_surface_Å": {"Ni23": [2.37, 2.37, 2.46, 2.46, 2.47]}, "ligands'_bonds_to_metal_atoms_Å": ["CNCH₃: C73–Ni23 1.94"], "rise_from_its_starting_place_Å": 0.28, "bader_charges_e": {"Ni23": 1.12, "C73": 0.96, "sum over the ligands": 0.11}, "moments_muB": {"cell": 48.0, "Ni23": 1.56, "sizes on the other Ni": "1.59 to 1.62"}, "gap_eV": {"r²SCAN+rVV10": 1.69, "HSE06-D3(BJ)": 3.57}, "dipole_e_Å": 1.13}, {"state": "the surface with 2 CNCH₃ on its Ni atom", "formula": "Ni₂₄C₄H₆N₂Cl₄₈", "other_starts_relaxed_by_dft_lie_higher_by_eV": [0.53, 0.55, 0.56, 0.66, 0.74], "bonded_neighbours_Å": {"Ni23": "C73 1.96, C79 1.97, Cl61 2.37, Cl58 2.47, Cl48 2.48, Cl57 2.49"}, "bonds_that_tie_it_to_the_surface_Å": {"Ni23": [2.37, 2.47, 2.48, 2.49]}, "ligands'_bonds_to_metal_atoms_Å": ["CNCH₃: C73–Ni23 1.96", "CNCH₃: C79–Ni23 1.97"], "rise_from_its_starting_place_Å": 0.3, "bader_charges_e": {"Ni23": 1.12, "C73": 0.95, "C79": 0.91, "sum over the ligands": 0.22}, "moments_muB": {"cell": 48.0, "Ni23": 1.53, "sizes on the other Ni": "1.59 to 1.62"}, "gap_eV": {"r²SCAN+rVV10": 1.64, "HSE06-D3(BJ)": 3.5}, "band_edges_from_the_vacuum_eV": {"r²SCAN+rVV10": {"highest_filled": -5.76, "lowest_empty": -4.12}, "HSE06-D3(BJ)": {"highest_filled": -6.55, "lowest_empty": -3.05}}, "dipole_e_Å": 0.79, "positions_Å": "Ni23 9.74 2.01 13.79; Cl48 9.75 2.10 11.31; Cl57 9.23 4.44 13.58; Cl58 12.16 2.40 13.54; Cl61 10.37 -0.28 13.86; C73 9.94 2.38 15.70; N74 10.00 2.78 16.78; C75 9.92 3.44 18.03; H76 10.75 4.13 18.13; H77 8.97 3.98 18.05; H78 9.95 2.70 18.83; C79 7.83 1.56 14.05; N80 6.84 1.31 14.58; C81 5.70 1.14 15.41; H82 4.81 1.09 14.79; H83 5.82 0.21 15.97; H84 5.65 2.00 16.07"}, {"state": "CNCH₃", "formula": "C₂H₃N", "bader_charges_e": {"C1": 0.94}}, {"state": "the surface without its Ni atom and 2 Cl", "formula": "Ni₂₃Cl₄₆", "other_starts_relaxed_by_dft_lie_higher_by_eV": [0.0, 1.11], "bonded_neighbours_Å": {"Cl47": "Ni19 2.32, Ni16 2.32", "Cl57": "Ni23 2.20, Ni19 2.41", "Cl56": "Ni22 2.20, Ni16 2.41", "Ni23": "Cl57 2.20, Cl59 2.24, Cl60 2.29, Cl58 2.30", "Ni22": "Cl56 2.20, Cl63 2.24, Cl54 2.29, Cl45 2.29", "Cl59": "Ni23 2.24, Ni17 2.34", "Ni21": "Cl52 2.36, Cl53 2.37, Cl55 2.38, Cl58 2.40, Cl33 2.40, Cl60 2.44", "Ni17": "Cl61 2.29, Cl33 2.32, Cl59 2.34, Cl48 2.39, Cl60 2.41"}, "moments_muB": {"cell": 46.0, "sizes on the other Ni": "1.59 to 1.64"}, "gap_eV": {"r²SCAN+rVV10": 1.41, "HSE06-D3(BJ)": 3.27}, "dipole_e_Å": 0.2, "positions_Å": "Ni17 15.47 -1.84 13.50; Ni21 15.00 0.59 11.11; Ni22 6.77 4.25 13.47; Ni23 12.85 0.17 13.47; Cl47 9.73 2.09 11.12; Cl56 8.97 4.28 13.61; Cl57 12.05 2.21 13.61; Cl59 13.18 -2.00 13.97"}, {"state": "NiCl₂(CNCH₃)₂", "formula": "NiC₄H₆N₂Cl₂", "other_starts_relaxed_by_dft_lie_higher_by_eV": [0.28], "bonded_neighbours_Å": {"Ni1": "C4 1.81, C10 1.81, Cl3 2.15, Cl2 2.15"}, "bader_charges_e": {"Ni1": 0.84, "Cl2": -0.54, "Cl3": -0.54, "C4": 0.97, "C10": 0.97}, "homo_lumo_gap_eV": {"r²SCAN+rVV10": 2.35, "HSE06-D3(BJ)": 4.43}, "positions_Å": "Ni1 8.60 8.44 11.00; Cl2 10.15 6.94 11.15; Cl3 7.07 9.94 10.85; C4 7.65 7.59 12.28; N5 7.05 7.04 13.10; C6 6.31 6.37 14.10; H7 6.34 6.95 15.02; H8 5.27 6.27 13.78; H9 6.74 5.39 14.27; C10 9.56 9.29 9.71; N11 10.17 9.83 8.89; C12 10.92 10.48 7.89; H13 11.84 9.93 7.70; H14 11.15 11.49 8.22; H15 10.33 10.53 6.97"}, {"state": "NiCl₂", "formula": "NiCl₂", "bonded_neighbours_Å": {"Ni1": "Cl3 2.04, Cl2 2.04"}, "bader_charges_e": {"Ni1": 0.99, "Cl3": -0.49}, "moments_muB": {"molecule": 2.0, "Ni1": 1.55, "Cl2": 0.22, "Cl3": 0.22}}]}, "run_times": ["r²SCAN+rVV10 relaxation in our DFT code, with the learned potential PET-MAD choosing the steps, 21 runs (69 to 84 atoms): 149 to 1,460 s each on 16 vCPUs (AMD EPYC, Intel Xeon).", "r²SCAN+rVV10 single point in our DFT code, with a search for lower electronic states, 21 runs (69 to 84 atoms): 85 to 544 s each on 16 vCPUs (AMD EPYC, Intel Xeon).", "search for low forms with the learned potential PET-MAD and D3(BJ), 7 runs (69 to 84 atoms): 666 to 1,019 s each on 16 vCPUs (AMD EPYC, Intel Xeon).", "search for low forms with the learned potential PET-MAD and D3(BJ), 3 runs (69 to 72 atoms): 618 to 865 s each on 32 vCPUs (AMD EPYC, Intel Xeon).", "rev-vdW-DF2 single point in our DFT code, with a search for lower electronic states, 5 runs (69 to 84 atoms): 80 to 228 s each on 16 vCPUs (AMD EPYC, Intel Xeon, Intel Xeon 6975P-C).", "RPBE single point in our DFT code, with a search for lower electronic states, 5 runs (69 to 84 atoms): 42 to 74 s each on 16 vCPUs (AMD EPYC, Intel Xeon 6975P-C).", "HSE06-D3(BJ) single point in our DFT code, with a search for lower electronic states, 3 runs (69 to 72 atoms): 21 to 25 s each on one H200.", "ωB97M-V single point in our DFT code, with a search for lower electronic states, 3 runs (69 to 72 atoms): 49 to 63 s each on one H200.", "anneals by molecular dynamics, and relaxations with a learned potential, and not DFT, 4 runs (69 to 84 atoms): 31 to 121 s each on one shared H100.", "HSE06-D3(BJ) single point in our DFT code, with a search for lower electronic states, 2 runs (78 to 84 atoms): 23 to 24 s each on one H100.", "ωB97M-V single point in our DFT code, with a search for lower electronic states, 2 runs (78 to 84 atoms): 52 to 56 s each on one H100.", "search for a molecule's low forms with the learned potential OrbMol-v2, 3 runs (3 to 15 atoms): 17 to 82 s each on 8 vCPUs (AMD EPYC).", "r²SCAN+rVV10 relaxation of a molecule in our DFT code, with the learned potential OrbMol-v2 choosing the steps, 4 runs (3 to 15 atoms): 23 to 226 s each on 16 vCPUs (AMD EPYC, Intel Xeon).", "r²SCAN+rVV10 single point of a molecule in our DFT code, with a search for lower electronic states, 2 runs (3 to 6 atoms): 38 to 88 s each on 8 vCPUs (AMD EPYC).", "rev-vdW-DF2 single point of a molecule in our DFT code, with a search for lower electronic states, 2 runs (3 to 6 atoms): 28 to 54 s each on 8 vCPUs (AMD EPYC).", "RPBE single point of a molecule in our DFT code, with a search for lower electronic states, 2 runs (3 to 6 atoms): 14 to 25 s each on 8 vCPUs (AMD EPYC).", "HSE06-D3(BJ) single point of a molecule in our DFT code, with a search for lower electronic states (6 atoms): 60 s on 8 vCPUs (AMD EPYC).", "a run of our DFT code that needed more memory (6 atoms): 106 s on 8 vCPUs (AMD EPYC).", "ωB97M-V single point of a molecule in our DFT code, with a search for lower electronic states (6 atoms): 123 s on 16 vCPUs (AMD EPYC).", "r²SCAN+rVV10 single point of a molecule in our DFT code, with a search for lower electronic states, 2 runs (15 atoms): 135 to 164 s each on 16 vCPUs (Intel Xeon).", "rev-vdW-DF2 single point of a molecule in our DFT code, with a search for lower electronic states (15 atoms): 76 s on 16 vCPUs (Intel Xeon).", "RPBE single point of a molecule in our DFT code, with a search for lower electronic states (15 atoms): 50 s on 16 vCPUs (Intel Xeon).", "HSE06-D3(BJ) single point of a molecule in our DFT code, with a search for lower electronic states (15 atoms): 204 s on 16 vCPUs (AMD EPYC).", "a run of our DFT code that needed more memory (15 atoms): 500 s on 16 vCPUs (Intel Xeon).", "ωB97M-V single point of a molecule in our DFT code, with a search for lower electronic states (15 atoms): 35 s on one H100.", "HSE06-D3(BJ) single point of a molecule in our DFT code, with a search for lower electronic states (3 atoms): 13 s on one H200.", "ωB97M-V single point of a molecule in our DFT code, with a search for lower electronic states (3 atoms): 22 s on one H200.", "r²SCAN+rVV10 single point of the bulk crystal in our DFT code, with a search for lower electronic states (3 atoms): 4 s on 16 vCPUs (AMD EPYC).", "rev-vdW-DF2 single point of the bulk crystal in our DFT code, with a search for lower electronic states (3 atoms): 5 s on 16 vCPUs (AMD EPYC).", "RPBE single point of the bulk crystal in our DFT code, with a search for lower electronic states (3 atoms): 4 s on 16 vCPUs (AMD EPYC).", "HSE06-D3(BJ) single point of the bulk crystal in our DFT code, with a search for lower electronic states (3 atoms): 46 s on 16 vCPUs (AMD EPYC).", "ωB97M-V single point of the bulk crystal in our DFT code, with a search for lower electronic states (3 atoms): 14 s on one H200."]}